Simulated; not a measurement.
{"formula": "C6H12N4OS", "space_group": "P-1", "property": "refractive index and optical absorption", "method": {"name": "r²SCAN+rVV10 by independent particles, moved to HSE06's gap, without excitons, local fields, phonons or spin–orbit coupling", "program": "dft", "known_error": "In our tests on three crystals of molecules or rare-gas atoms the refractive index was 6 to 9% too high, partly because their relaxed cells are denser than the measured ones."}, "notes": ["Local fields, which are strong in a molecule or a molecular ion, would lower the index most along its bonds, and can halve the birefringence, though they hardly changed a carbonate's.", "The onsets rest on HSE06's gap, which is too narrow in such crystals, and leave out excitons, which lower a real edge and so take back much of that error, or reverse it. In our two tests, that gap lay 0.3 and 0.4 eV above the measured edge of absorption.", "Coordinates of k are in the reciprocal axes of the conventional cell.", "The remaining notes are on the crystal's structure and ground state.", "In a crystal of molecules, the gap in r²SCAN+rVV10 was typically 35 to 45% narrower than by G₀W₀ in our tests."], "structure": {"cell": {"a": 5.437, "b": 8.379, "c": 9.514, "alpha": 79.09, "beta": 88.83, "gamma": 86.23}, "sites": [["C", "2i", 0.0236, 0.405, 0.16], ["C", "2i", 0.0459, 0.0404, 0.8062], ["C", "2i", 0.1059, 0.8271, 0.2857], ["C", "2i", 0.1896, 0.2287, 0.3785], ["C", "2i", 0.3215, 0.7495, 0.2254], ["C", "2i", 0.4915, 0.6285, 0.3178], ["H", "2i", 0.003, 0.311, 0.0962], ["H", "2i", 0.0602, 1.0134, 0.1012], ["H", "2i", 0.1045, 0.9454, 0.7465], ["H", "2i", 0.1318, 0.6436, 0.6297], ["H", "2i", 0.1307, 0.5046, 0.8621], ["H", "2i", 0.195, 0.4635, 0.1286], ["H", "2i", 0.2117, 0.0854, 0.8447], ["H", "2i", 0.2687, 0.0834, 0.5724], ["H", "2i", 0.3176, 0.3457, 0.7101], ["H", "2i", 0.4673, 0.5053, 0.2994], ["H", "2i", 0.4578, 0.6317, 0.4301], ["H", "2i", 0.4472, 0.2505, 0.0643], ["O", "2i", 0.4486, 0.2925, 0.9602], ["N", "2i", 0.0212, 0.3374, 0.3115], ["N", "2i", 0.0596, 0.7707, 0.4192], ["N", "2i", 0.1423, 0.1677, 0.5189], ["N", "2i", 0.3489, 0.7905, 0.0883], ["S", "2i", 0.4517, 0.165, 0.3014]], "relaxed_in": "r²SCAN+rVV10", "starting_structure": "a measured one from the Crystallography Open Database"}, "values": {"refractive_index_at_long_wavelengths": 1.83, "electronic_permittivity": 3.43, "refractive_index_at_589_nm": 1.92, "refractive_index_at_589_nm_by_polarisation": {"at 34° from b": 1.57, "at 51° from a": 1.8, "at 33° from c": 2.37}, "birefringence_at_long_wavelengths": 0.628, "birefringence_at_589_nm": 0.797, "abbe_number": 12, "onset_of_direct_absorption_at_1_per_μm_eV": 3.72, "onset_above_band_gap_eV": 0.09, "onset_of_direct_absorption_at_10_per_μm_eV": 3.75, "direct_absorption_at_589_nm_per_μm": 0, "efficiency_of_an_ideal_solar_cell_0.5_μm_thick_by_direct_absorption_percent": 0.5}, "ground_state": {"method": "r²SCAN+rVV10", "program": "dft", "energy_above_hull_meV_per_atom": 252, "magnetic_order": "none"}, "notes_on_the_results": {"notes": ["Every transition is moved up by 0.83 eV, which makes the least direct gap 3.72 eV, as in HSE06. The band gap in HSE06 is 3.64 eV, and without phonons nothing is absorbed between the two.", "The transition across r²SCAN+rVV10's least direct gap, at a point near k = (0.27, 0.22, −0.06), is weak: its Kane energy 2|p|²/m is 0.68 eV, as a mean over polarisations. The first transition at that point whose mean Kane energy is 1 eV or more lies 0.22 eV higher. But absorption is strong just above that gap, so the transition across the least direct gap doesn't describe the edge.", "Some polarisation reaches 1 per μm at 3.72 eV, and at 3.86 eV all of them do, a spread of 0.14 eV. The first polarisation lies at 34° from c and the last at 44° from b, 87° apart.", "Up to 11 eV, the mean ε₂, smoothed by 0.1 eV, has peaks of 11 at 4.0 eV, 0.73 at 5.7 eV and 1.4 at 7.2 eV.", "The mean indices, the absorption, its onsets and the efficiency are from n and k averaged over the three principal polarisations, whose permittivities are the eigenvalues of the complex tensor. The electronic permittivity is the mean of those eigenvalues in the static limit, and so needn't be the mean index squared."]}, "run_times": {"this_property": ["HSE06 single point with band energies (48 atoms, 30 k-points, bands at 8 k-points): 18 s on 32 vCPUs (AMD EPYC).", "r²SCAN+rVV10 single point with independent-particle optics (48 atoms, 45 k-points, 177 bands, k·p interpolation between the k-points): 29 s on 16 vCPUs (AMD EPYC).", "r²SCAN+rVV10 single point with independent-particle optics (48 atoms, 45 k-points, 1 k-point for the optics, 66 empty bands): 20 s on 16 vCPUs (AMD EPYC).", "Together these used 23 vCPU-minutes."]}}